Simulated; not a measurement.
{"formula": "TiFeIr2", "space_group": "P4/mmm", "property": "orbital make-up of the electronic states", "method": {"name": "r²SCAN, with Löwdin's projections of the states", "program": "our DFT code", "known_error": "In our tests on 61 crystals, our DFT code and VASP agreed within 0.05 eV on a centre and 1 point on a share nine times in ten, but another choice of orbitals often changes a share by 10 to 60% of itself, and typically moves a centre by 0.1 eV, or by 0.3 for an early metal's d and 0.7 for a metal's p."}, "notes": ["Our DFT code projects the states on free atoms' orbitals, made orthogonal by Löwdin's method, and our own script averages over energy, so counts and shares are approximate.", "A shell's centre is the mean energy of the middle 80% of its filled states, over all its element's atoms, and its marks are the means around their 10% and 90% points. Its count includes its share of the bonds, so a formally empty shell has one too.", "Energies are from the Fermi level, and states are counted down to −12 eV, or −17 for Ti 3d. A shell may have gaps between its marks, so its centre is a mean and needn't be a level. Weight in a distant band can pull a mark far out, and the centre too.", "Densities of states are of both spins, and are converged to about 5%, except beside narrow peaks and in dips. Those at the Fermi level are averaged over about 0.1 eV, so beside a steep edge they take in its tail.", "The rest of the states lies in shells that aren't named, such as most elements' outer s, or in no orbital, as between the atoms. Most metals' empty p shells aren't projected on, so their neighbours' counts and shares take in part of that weight.", "These states are calculated without spin–orbit coupling, which would split Ir 5d.", "The remaining notes are on the crystal's structure and ground state.", "r²SCAN puts the magnetic metals Cr, Fe and Co too low in energy beside many of their compounds, so one that has been made can seem unstable, most of all where that element is among its competing phases.", "r²SCAN can give a metal moments that are too large, or that the real one lacks, and can choose the wrong order."], "structure": {"cell": {"a": 4.007, "c": 3.475}, "sites": [["Ti", "1a", 0, 0, 0], ["Fe", "1c", 0.5, 0.5, 0], ["Ir", "2e", 0, 0.5, 0.5]], "relaxed_in": "r²SCAN", "starting_structure": "a calculated one from the Alexandria database"}, "values": {"filled_shells": {"Ti 3d": {"electrons_per_atom": 2.8, "centre_eV": -3.03, "lower_mark_eV": -5.7, "upper_mark_eV": -0.6}, "Fe 3d": {"electrons_per_atom": 6.5, "centre_eV": -3.53, "lower_mark_eV": -5.5, "upper_mark_eV": -1.0}, "Ir 5d": {"electrons_per_atom": 8.0, "centre_eV": -3.44, "lower_mark_eV": -5.6, "upper_mark_eV": -1.2}}, "states_at_the_fermi_level_per_eV_per_atom": 0.69, "mean_states_per_eV_per_atom_in_ranges_from_the_fermi_level": {"−1.5 to 0 eV": 0.78, "−0.3 to 0 eV": 0.57, "0 to 0.3 eV": 0.64, "0 to 1.5 eV": 0.87}, "shares_at_the_fermi_level_percent": {"Fe 3d": 41, "Ti 3d": 25, "Ir 5d": 25, "the rest": 9}, "states_at_the_fermi_level_per_eV_per_atom_of_its_element": {"Ti 3d": 0.68, "Fe 3d": 1.14, "Ir 5d": 0.34}}, "ground_state": {"method": "r²SCAN", "program": "our DFT code", "energy_above_hull_meV_per_atom": 11, "magnetic_order": "antiferromagnetic"}, "notes_on_the_results": {"notes": ["Within 1.5 eV of the Fermi level the density of states, per eV and atom and averaged over about 0.1 eV, is highest (1.34) at the upper end of that range. Within 1.5 eV of the Fermi level it is lowest (0.46) at −0.35 eV."]}, "run_times": {"this_property": ["Our DFT code, r²SCAN single point with density of states (8 atoms, 490 k-points, 2,736-point k-mesh for the density of states, spin-polarised): 39 s on 16 vCPUs (AMD EPYC)."]}}